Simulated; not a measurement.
{"formula": "Mn4PaSnS8", "space_group": "R3m", "property": "magnetic ground state among collinear orders", "method": {"name": "r²SCAN", "program": "dft", "known_error": "On metals of V to Ni other than oxides and halides in our tests, it told rightly whether a magnet has a net moment or is an antiferromagnet in 82 of 96, made strong magnets' net moments 14% too large on average, and gave moments to 13 of 22 that have no magnetic order. Its competing phases and elements may have used any of our builds. Put on one zero, their energies agreed within 0.13 meV per atom in nine of ten, but about one magnetic run in fifty ended in another state."}, "notes": ["The moments are spins alone, and a site's is that within a sphere whose radius is about 0.4 of its atom's shortest bond.", "A label such as Mn1 counts that element's sites, in the structure's order.", "The values with spin–orbit coupling rest on a further run, with no atom moved and the spins started along c. All the others leave it out.", "Moments that are too large can reverse the polarisation's sign, as they do in iron.", "Few compounds of Pa have been made, so a missing competing phase is likelier than usual.", "In our tests r²SCAN made most magnetic metals' net moments too large, a few by over half. A weak moment can be several times too large, and even a large one may not be real.", "Without a U, r²SCAN can turn an insulating sulfide or selenide with moments into a metal, as r²SCAN did GaV₄S₈ in our tests, though most such metals had no gap in HSE06 either."], "caution": "Some of these results are doubtful; see the notes after them.", "values": {"magnetic_order": "ferrimagnetic", "kind_of_order_is_decided_in_this_method": true, "net_moment_μB_per_formula_unit": 9.34, "magnetisation_T": 0.35, "site_moments_μB": {"Mn1": -4.09, "Mn2": 4.26, "Pa": -0.03, "Sn": -0.04, "S1": 0.05, "S4": 0.03}, "spin_polarisation_at_fermi_level_percent": -32, "with_spin_orbit": {"sizes_of_spin_moments_μB": {"Mn": {"from": 4.09, "to": 4.26}}, "net_spin_moment_μB_per_formula_unit": 9.39}, "without_it_on_the_same_k_points": {"sizes_of_spin_moments_μB": {"Mn": {"from": 4.09, "to": 4.26}}, "net_spin_moment_μB_per_formula_unit": 9.38}, "list_of_orders": [{"order": "the ground state's order (spins opposed in none of the Mn2–Mn2 pairs at 3.71 Å, none at 3.88 Å, all of the Mn1–Mn2 pairs at 4.29 Å and all at 4.57 Å)", "energy_meV_per_magnetic_atom": -59}, {"order": "spins opposed in none of the Mn2–Mn2 pairs at 3.71 Å, 2/3 at 3.88 Å, all of the Mn1–Mn2 pairs at 4.29 Å and 2/3 at 4.57 Å", "energy_meV_per_magnetic_atom": -45}, {"order": "spins opposed in 2/3 of the Mn2–Mn2 pairs at 3.71 Å, none at 3.88 Å, 2/3 of the Mn1–Mn2 pairs at 4.29 Å and 2/3 at 4.57 Å", "energy_meV_per_magnetic_atom": -41}, {"order": "parallel spins", "energy_meV_per_magnetic_atom": 0}]}, "structure": {"cell": {"a": 7.564, "c": 18.656}, "sites": [["Mn", "3a", 0, 0, 0], ["Mn", "9b", 0.1607, 0.8393, 0.1993], ["Pa", "3a", 0, 0, 0.3641], ["Sn", "3a", 0, 0, 0.7297], ["S", "3a", 0, 0, 0.1268], ["S", "3a", 0, 0, 0.5954], ["S", "9b", 0.1583, 0.8417, 0.4555], ["S", "9b", 0.1703, 0.8297, 0.9481]], "relaxed_in": "r²SCAN", "starting_structure": "a calculated one from the Alexandria database"}, "ground_state": {"method": "r²SCAN", "program": "dft", "energy_above_hull_meV_per_atom": 64}, "notes_on_the_results": {"notes": ["By their coarse meshes of k-points, the list's energies can be several meV off.", "The polarisation is averaged over about 0.1 eV, and is negative since it favours the minority spin.", "Spins are parallel out to 3.92 Å, and opposed in all of the Mn1–Mn2 pairs at 4.27 Å and in all at 4.53 Å.", "This is the lowest state found from nine collinear starts. The list's distances and energies, per Mn, are from rougher runs with fewer k-points, on the structure relaxed from parallel spins. With the two compared states relaxed and with the full k-points, this state lies 65 meV per Mn below parallel spins. The list leaves out further states, from −39 up.", "It isn't a half-metal: the minority spin has a gap of 0.32 eV, but the Fermi level lies 0.13 eV below it."]}}